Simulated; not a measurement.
{"formula": "In4Sb3Se", "space_group": "I-42m", "property": "phonon-limited electrical resistivity", "method": {"name": "Harmonic phonons and their coupling to the electrons by linear response in PBEsol, with spin–orbit coupling, and then the Boltzmann equation, whose result our own script scales to the converged plasma energy", "program": "dft", "known_error": "In our tests on 16 heavy metals it gave 0.6 to 1.3 times the measured resistivities, and typically 0.85 times."}, "notes": ["The mesh of phonons stands for a supercell 13 Å wide. The electrons' smearing of 0.4 eV, with which the phonons were calculated, can hide a weak charge-density wave. For the sums over the Fermi surface, the phonons and their coupling were interpolated onto a much denser mesh.", "The resistivity that is given without an axis is the inverse of the conductivity's mean over directions, the mean free path is a mean too, and the plasma energy a root mean square.", "In our tests on 19 superconductors, which were without spin–orbit coupling, λ in PBEsol missed the value inferred from experiment by a factor of 1.4 on average.", "It's in PBEsol since we don't run r²SCAN's linear response with spin–orbit coupling."], "caution": "Some of these results are doubtful; see the notes after them.", "values": {"resistivity_300K_microohm_cm": 53, "resistivity_by_axis_300K_microohm_cm": {"a": 46, "c": 76}, "resistivity_rise_300K_percent_per_K": 0.34, "resistivity_77K_microohm_cm": 12, "resistivity_of_8nm_wire_along_best_of_three_axes_300K_microohm_cm": 84, "current_weighted_mean_free_path_300K_nm": 7.4, "drude_lifetime_300K_fs": 11, "electronic_thermal_conductivity_by_wiedemann_franz_300K_W_per_m_K": 14, "plasma_energy_eV": 2.9, "plasma_energy_by_axis_eV": {"a": 3.1, "c": 2.5}, "root_mean_square_fermi_speed_1e6_m_per_s": 0.66, "states_of_both_spins_at_fermi_level_per_eV_per_atom": 0.26, "electron_phonon_coupling_lambda": 0.38, "transport_electron_phonon_coupling": 0.38, "phonon_energy_below_which_half_of_the_transport_coupling_lies_meV": 4.9, "phonon_energy_below_which_half_of_the_resistivity_at_77K_lies_meV": 4.6}, "structure": {"cell": {"a": 6.535, "c": 12.913}, "sites": [["In", "8i", 0.2453, 0.2453, 0.3772], ["Sb", "2a", 0, 0, 0], ["Sb", "4d", 0, 0.5, 0.25], ["Se", "2b", 0, 0, 0.5]], "relaxed_in": "r²SCAN+rVV10", "starting_structure": "a calculated one from the Alexandria database"}, "ground_state": {"method": "r²SCAN+rVV10", "program": "dft", "energy_above_hull_meV_per_atom": 103, "magnetic_order": "none"}, "notes_on_the_results": {"notes": ["In μΩ cm, the resistivity is 1207 times the transport coupling, λ_tr, over the square of the plasma energy in eV, times 0.99 for how fully 300 K excites the phonons, and times 1.00 for the rest: the current favours the states that scatter least, and the bands change within kT of the Fermi level. The rise with temperature and the value at 77 K are by Ziman's formula, which at 77 K lay 10 to 80% above the full Boltzmann equation in our tests.", "The wire is a square one along a, the best of three directions at right angles, whose walls scatter every electron diffusely. Wires in other directions may differ: in our two tests on cubic metals, they gave up to 7% more in NiAl, and about twice as much in ReO₃.", "The mean free path isn't scaled to the converged plasma energy, and its convergence with the mesh for the Fermi surface wasn't checked. With an eighth of the points on the mesh for the Fermi surface, the resistivity comes out within 1%, and the wire's differs by under 1%. The full mesh's density of states is within 3% of the converged one. The phonons' own mesh wasn't refined. The phonons were calculated directly at none of the wavevectors that would double the primitive cell, so an instability there could be missed."]}, "run_times": {"this_property": ["PBEsol single point, 2 runs (8 atoms): 7 s (32 k-points) and 31 s (392 k-points) on 4 vCPUs (Intel Xeon).", "PBEsol relaxation (8 atoms, 147 k-points, 3 steps): 26 s on 4 vCPUs (Intel Xeon).", "PBEsol+SOC DFPT electron–phonon coupling with its ground state, Boltzmann resistivity and Eliashberg equations (8 atoms, 243 k-points, 9-point q-mesh, 4,608-point fine k- and q-mesh): 3.5 h on 60 vCPUs (Intel Xeon).", "Together these used 210 vCPU-hours."]}}